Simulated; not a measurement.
{"formula": "BaMg2(AsO4)2", "space_group": "R-3", "property": "infrared spectrum", "method": {"name": "r²SCAN, from the harmonic vibrations at Γ and the Born charges", "program": "dft", "known_error": "In our tests of r²SCAN on 200 measured infrared and Raman lines of 41 crystals, half of the frequencies were within 1.6% and nine in ten within 7%, soft ones worst, but no intensity was compared with a measurement."}, "notes": ["By symmetry, the optical modes are 6Ag + 6Eg, seen in Raman spectra alone; and 6Au + 6Eu, seen in infrared spectra alone.", "Only a few kinds of bond are examined in naming a mode's motion, so it may also stretch others.", "The lines are at their harmonic, transverse frequencies. Stability away from Γ wasn't calculated. Intensities are areas, averaged over directions and for a mole of the formula as it's written. A relative one has the largest as 100, and is null where symmetry forbids the line. Brackets give the direction of the field that is absorbed. Only the main shares of the kinetic energy are given.", "The remaining notes are on the crystal's structure and ground state.", "The gap in r²SCAN is typically 20 to 30% too narrow, by our tests."], "values": {"infrared_active_lines": 12, "strongest_line_cm-1": 773, "its_intensity_km_per_mol": 2120, "total_intensity_km_per_mol": 6749, "highest_polar_longitudinal_frequency_cm-1": 914, "lines": [{"frequency_cm-1": 78, "symmetry": "Eu (⊥ c)", "relative_intensity": 6, "raman_active": false, "kinetic_energy": "Ba 70%"}, {"frequency_cm-1": 85, "symmetry": "Au (∥ c)", "relative_intensity": 7, "raman_active": false, "kinetic_energy": "Ba 69%, O 17%"}, {"frequency_cm-1": 161, "symmetry": "Eg", "relative_intensity": null, "raman_active": true, "kinetic_energy": "As 59%, O 41%", "motion": "shifts AsO₄ groups"}, {"frequency_cm-1": 177, "symmetry": "Eu (⊥ c)", "relative_intensity": 7, "raman_active": false, "kinetic_energy": "O 95%", "motion": "turns AsO₄ groups"}, {"frequency_cm-1": 199, "symmetry": "Ag", "relative_intensity": null, "raman_active": true, "kinetic_energy": "As 71%, O 29%", "motion": "shifts AsO₄ groups"}, {"frequency_cm-1": 210, "symmetry": "Eg", "relative_intensity": null, "raman_active": true, "kinetic_energy": "O 97%", "motion": "turns AsO₄ groups"}, {"frequency_cm-1": 222, "symmetry": "Ag", "relative_intensity": null, "raman_active": true, "kinetic_energy": "Mg 78%, O 22%"}, {"frequency_cm-1": 317, "symmetry": "Au (∥ c)", "relative_intensity": 3, "raman_active": false, "kinetic_energy": "O 41%, As 34%, Mg 24%", "motion": "bends AsO₄ groups"}, {"frequency_cm-1": 322, "symmetry": "Eu (⊥ c)", "relative_intensity": 37, "raman_active": false, "kinetic_energy": "Mg 61%, O 34%"}, {"frequency_cm-1": 348, "symmetry": "Eg", "relative_intensity": null, "raman_active": true, "kinetic_energy": "O 74%, Mg 20%", "motion": "bends AsO₄ groups"}, {"frequency_cm-1": 389, "symmetry": "Eg", "relative_intensity": null, "raman_active": true, "kinetic_energy": "Mg 50%, O 48%"}, {"frequency_cm-1": 394, "symmetry": "Eu (⊥ c)", "relative_intensity": 9, "raman_active": false, "kinetic_energy": "O 64%, As 26%", "motion": "bends AsO₄ groups"}, {"frequency_cm-1": 399, "symmetry": "Ag", "relative_intensity": null, "raman_active": true, "kinetic_energy": "O 78%, Mg 22%", "motion": "turns AsO₄ groups"}, {"frequency_cm-1": 409, "symmetry": "Au (∥ c)", "relative_intensity": 3, "raman_active": false, "kinetic_energy": "O 94%", "motion": "turns AsO₄ groups"}, {"frequency_cm-1": 427, "symmetry": "Au (∥ c)", "relative_intensity": 39, "raman_active": false, "kinetic_energy": "Mg 56%, O 43%", "motion": "stretches Mg–O"}, {"frequency_cm-1": 459, "symmetry": "Eu (⊥ c)", "relative_intensity": 56, "raman_active": false, "kinetic_energy": "O 84%", "motion": "bends AsO₄ groups"}, {"frequency_cm-1": 463, "symmetry": "Ag", "relative_intensity": null, "raman_active": true, "kinetic_energy": "O 94%", "motion": "bends AsO₄ groups"}, {"frequency_cm-1": 466, "symmetry": "Eg", "relative_intensity": null, "raman_active": true, "kinetic_energy": "O 56%, Mg 28%, As 16%", "motion": "bends AsO₄ groups"}, {"frequency_cm-1": 773, "symmetry": "Eu (⊥ c)", "relative_intensity": 100, "raman_active": false, "kinetic_energy": "O 83%, As 17%", "motion": "stretches As–O antisymmetrically"}, {"frequency_cm-1": 797, "symmetry": "Eg", "relative_intensity": null, "raman_active": true, "kinetic_energy": "O 85%", "motion": "stretches As–O antisymmetrically"}, {"frequency_cm-1": 798, "symmetry": "Au (∥ c)", "relative_intensity": 33, "raman_active": false, "kinetic_energy": "O 91%", "motion": "stretches As–O"}, {"frequency_cm-1": 829, "symmetry": "Ag", "relative_intensity": null, "raman_active": true, "kinetic_energy": "O 99%", "motion": "stretches As–O symmetrically"}, {"frequency_cm-1": 872, "symmetry": "Au (∥ c)", "relative_intensity": 16, "raman_active": false, "kinetic_energy": "O 86%", "motion": "stretches As–O"}, {"frequency_cm-1": 908, "symmetry": "Ag", "relative_intensity": null, "raman_active": true, "kinetic_energy": "O 78%, As 22%", "motion": "stretches As–O antisymmetrically"}]}, "structure": {"cell": {"a": 5.004, "c": 23.409}, "sites": [["Ba", "3a", 0, 0, 0], ["Mg", "6c", 0, 0, 0.1702], ["As", "6c", 0, 0, 0.4262], ["O", "6c", 0, 0, 0.3553], ["O", "18f", 0.0047, 0.3499, 0.2171]], "relaxed_in": "r²SCAN", "starting_structure": "a calculated one, made by putting other elements into a structure from the Materials Project or the Crystallography Open Database and relaxing it with the learned potential PET-OMat"}, "ground_state": {"method": "r²SCAN", "program": "dft", "energy_above_hull_meV_per_atom": 0, "magnetic_order": "none"}, "notes_on_the_results": {"notes": ["The Born charges, as means over directions and each element's atoms, are 2.67 for Ba, 2.21 for Mg, 3.30 for As and −1.71 for O. A line's dipole needn't follow from the mean Born charges, since their principal values run from −2.45 to −1.33 for O."]}, "run_times": {"this_property": ["r²SCAN DFPT Γ-point phonons, permittivity and Born charges with their ground state (13 atoms, 64 k-points, further k-points of its own for the field's response): 33 s on 16 vCPUs (Intel Xeon)."]}}